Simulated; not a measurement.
{"material": "Al0.67Sc0.33N with Ca on 8.33% of the cation sites and Ti on 8.33% of the cation sites, stress-free", "series": ["Wurtzites with 4 Ca on cation sites and 4 Ti on cation sites, in a cell of 48 formula units, stress-free: the host changes", "Al0.67Sc0.33N with 4 X on cation sites and 4 Ti on cation sites, in a cell of 48 formula units, stress-free: the element X changes", "Al0.67Sc0.33N with n Ca on cation sites and n Ti on cation sites, in a cell of 48 formula units, stress-free: the number n changes", "Al0.67Sc0.33N with 4 Ca on cation sites and 4 X on cation sites, in a cell of 48 formula units, stress-free: the element X changes"], "method": "Plane-wave PAW DFT in our DFT code, with static nuclei, in a neutral periodic cell of 48 formula units, Al24Sc16Ti4Ca4N48. Structures were searched with the learned potential PET-MAD, which also proposed the steps, and relaxed on r²SCAN+rVV10's forces at the k-point (¼, ¼, ¼). Values in r²SCAN, PBEsol and LDA are each relaxed again in that functional, on its own lattice, and HSE06's are single points on the r²SCAN+rVV10 structures. Energies, gaps and charges are taken on four k-points that include Γ, after a search for lower electronic states, which also tries spin in the main method, and in the others if the gap is narrow. A gap is between the last filled and the first empty level there, a defect's included. The smooth cutoff is centred at 570 eV, or 510 eV in HSE06. The cell's size and c/a are free, and it keeps its hexagonal shape. The cations are in one fixed quasi-random arrangement. Coordinations are Hoppe's effective ones, with their weighted bond lengths. The dopants' and vacancies' sites aren't searched again in the reversed state, so it can differ in energy. Uniform reversal is a climbing elastic band on which the columns of atoms along c are held in step. The atoms are otherwise free. A barrier is its top over the starting state. That top wasn't tested for a second unstable direction, so a lower way may lie beside it. The polarisation is half the charge that a reversal moves along c, by Berry phases. Those phases, and the images' and the reversed state's energies, are at (¼, ¼, ¼). The steepest slope is the field along c at which the band's own path would run downhill throughout. Nothing is relaxed in a field, so it only estimates the intrinsic coercive field. Real films switch by nuclei and moving walls, at lower fields. The free path holds no atoms, and its barrier depends on the cell's size. It was searched with PET-MAD, on which its way between the saddles rests. The other methods have only the saddle that is highest in the main one.", "known_errors": ["The checks against measurements give mean differences, for r²SCAN+rVV10 unless another method is named. Our marks were set beforehand. A value's is in brackets, and changes between compositions or stresses have to be within 50% of their size, with 80% going the right way.", "The polarisation, against the remanent one of AlScN, AlBN, AlYN, AlGdN, GaScN and ZnMgO films: 7% off on 15 values (mark 10%); the changes are 37% off; 6 of 6 go the right way. This met our marks.", "The steepest slope of a uniform reversal's energy against its polarisation, in stress-free cells, against alloy films' coercive fields: 4.0 times as large on 9 values (mark 50%). This missed our marks. In clamped AlScN it's 6 times. Films switch by nuclei and moving walls.", "That slope's relative changes, against those of coercive fields: the changes are 39% off; 12 of 14 go the right way. This met our marks.", "Barriers have no measured values. Other dopants weren't checked, nor the effects of vacancies.", "VASP's r²SCAN+rVV10 differs by 1% on 6 barriers (of 228 meV per formula unit on average).", "In undoped crystals, on 24 barriers (of 409 meV per formula unit on average), the differences from the RPA are 3% for r²SCAN+rVV10, 4% for r²SCAN, 8% for PBEsol, 4% for LDA and 2% for HSE06.", "The free path is searched twice, the second time harder, and the lower sound one is kept. ", "Our DFT code warns that the Berry phases' mesh is coarse, but 2×2×4 k-points changed 7 polarisations by 0.2% at most.", "Another quasi-random arrangement of the dopants changed 12 uniform barriers by 4% on average, and 19 meV per formula unit at most."], "doubts": ["Some of these results are doubtful; see the notes after them."], "starting_state": {"r²SCAN+rVV10": {"a_A": 3.356, "c_A": 4.972, "c_over_a": 1.482, "mean_u": 0.4049, "least_and_most_buckling_of_a_column_A": [0.22, 0.64], "volume_per_cation_site_A3": 24.24, "by_element": {"Al": {"coordination": 3.9, "bond_A": 1.91, "bader_charge_e": 2.49}, "Sc": {"coordination": 4.0, "bond_A": 2.089, "bader_charge_e": 1.88}, "Ti": {"coordination": 3.9, "bond_A": 1.941, "bader_charge_e": 2.02}, "Ca": {"coordination": 4.1, "bond_A": 2.277, "bader_charge_e": 1.43}, "N": {"coordination": 3.6, "bond_A": 1.966, "bader_charge_e": -2.16}}}, "gap_eV": {"r²SCAN+rVV10": 1.92, "HSE06": 2.78}}, "uniform_reversal": {"by the layered hexagonal structure": {"motion": "Each buckled layer flattens, and buckles the other way.", "barrier_meV_per_formula_unit": {"r²SCAN+rVV10": 58.3, "r²SCAN": 67.8, "PBEsol": 32.8, "HSE06": 59.8}, "polarisation_uC_per_cm2": {"r²SCAN+rVV10": 97.2, "r²SCAN": 99.2, "PBEsol": 91.6}, "steepest_slope_as_a_field_there_and_back_MV_per_cm": {"r²SCAN+rVV10": [8.4, 6.5], "r²SCAN": [9.5, 7.8], "PBEsol": [4.8, 3.1]}, "reversed_state's_energy_meV_per_formula_unit": {"r²SCAN+rVV10": 20.9, "r²SCAN": 20.6, "PBEsol": 19.6}, "r²SCAN+rVV10": {"anions'_mean_travel_against_the_cations_A": 0.942, "effective_charge_of_an_anion_over_that_travel_e": -3.12, "images": {"charge_switched_uC_per_cm2": [0.0, 6.4, 14.5, 25.5, 41.2, 63.9, 99.7, 130.4, 152.3, 167.8, 179.0, 187.7, 194.4], "energy_meV_per_formula_unit": [0.0, 3.6, 13.1, 26.8, 41.1, 50.3, 53.8, 57.6, 52.9, 42.7, 32.1, 24.0, 20.9], "largest_force_left_eV_per_A": 0.05}}, "top": {"r²SCAN+rVV10": {"a_A": 3.481, "c_A": 4.438, "c_over_a": 1.275, "mean_u": 0.5289, "least_and_most_buckling_of_a_column_A": [-0.17, -0.01], "volume_per_cation_site_A3": 23.28, "by_element": {"Al": {"coordination": 4.1, "bond_A": 1.96, "bader_charge_e": 2.5}, "Sc": {"coordination": 4.7, "bond_A": 2.12, "bader_charge_e": 1.88}, "Ti": {"coordination": 4.4, "bond_A": 1.995, "bader_charge_e": 2.05}, "Ca": {"coordination": 4.8, "bond_A": 2.271, "bader_charge_e": 1.4}, "N": {"coordination": 4.1, "bond_A": 2.021, "bader_charge_e": -2.16}}}, "gap_eV": {"r²SCAN+rVV10": 1.22, "HSE06": 2.02}}}}, "lowest_free_path_found": {"search": "PET-MAD relaxed 10 paths, towards 1 reversed state. The one that was kept, by its r²SCAN+rVV10 top, began as the route by the layered hexagonal structure, taken as a moving front. It has 3 high summits in PET-MAD, of which r²SCAN+rVV10 refined 1.", "barrier_meV_per_formula_unit": {"r²SCAN+rVV10": 47.9, "r²SCAN": 56.2, "PBEsol": 22.3, "HSE06": 49.3}, "r²SCAN+rVV10": {"barrier_eV_per_cell": 2.3, "barrier_over_the_lowest_uniform_one": 0.82, "columns_at_the_top": {"under a fifth of the way": 0, "on their way": 24, "over four fifths of the way": 0}}, "top": {"r²SCAN+rVV10": {"a_A": 3.479, "c_A": 4.446, "c_over_a": 1.278, "mean_u": 0.5033, "least_and_most_buckling_of_a_column_A": [-0.27, 0.28], "volume_per_cation_site_A3": 23.31, "by_element": {"Al": {"coordination": 4.2, "bond_A": 1.956, "bader_charge_e": 2.5}, "Sc": {"coordination": 4.7, "bond_A": 2.127, "bader_charge_e": 1.88}, "Ti": {"coordination": 4.5, "bond_A": 2.001, "bader_charge_e": 2.05}, "Ca": {"coordination": 4.9, "bond_A": 2.279, "bader_charge_e": 1.4}, "N": {"coordination": 4.1, "bond_A": 2.021, "bader_charge_e": -2.16}}}, "gap_eV": {"r²SCAN+rVV10": 1.2, "HSE06": 2.01}}}, "changes": {"from": "AlN with Sc on 33.3% of the cation sites, stress-free", "the barrier to uniform reversal by the layered hexagonal structure, in meV per formula unit": {"r²SCAN+rVV10": -23.5, "r²SCAN": -23.4, "PBEsol": -19.9, "HSE06": -20.5, "methods_agree_on_the_sign": "yes among these, but there is no value in LDA"}, "the barrier on the lowest free path found, in meV per formula unit": {"r²SCAN+rVV10": -12.1, "r²SCAN": -1.9, "HSE06": -7.6, "methods_agree_on_the_sign": "too close to tell among these, but there is no value in LDA"}, "the polarisation that reverses by the layered hexagonal structure, in μC/cm²": {"r²SCAN+rVV10": -13.3, "r²SCAN": -12.1, "PBEsol": -16.8, "methods_agree_on_the_sign": "yes among these, but there is no value in LDA"}}, "r²SCAN+rVV10_structure_at_the_top_by_the_layered_hexagonal_structure": {"cell_A": [[10.442, 0.0, 0.0], [0.0, 12.058, 0.0], [0.0, 0.0, 8.875]], "fractional_positions": {"Al": "0.0018 0.0087 0.9666; 0.1624 0.2455 0.9626; 0.9992 0.1602 0.2129; 0.0003 0.0082 0.4661; 0.9966 0.1628 0.7214; 0.1616 0.9271 0.2227; 0.0000 0.4928 0.4627; 0.0000 0.6696 0.7201; 0.1595 0.9260 0.7117; 0.3318 0.1656 0.2140; 0.4980 0.4138 0.2140; 0.5060 0.2549 0.4603; 0.3314 0.4953 0.9659; 0.4988 0.7509 0.9642; 0.5000 0.9196 0.2095; 0.4960 0.7476 0.4709; 0.4983 0.9156 0.7247; 0.8399 0.2411 0.9643; 0.6724 0.1642 0.2285; 0.8347 0.2436 0.4727; 0.6687 0.1655 0.7057; 0.8328 0.9303 0.2166; 0.6634 0.4959 0.4648; 0.8390 0.9308 0.7131", "Sc": "0.1724 0.4029 0.2175; 0.0025 0.4943 0.9759; 0.1632 0.7599 0.9693; 0.1665 0.7572 0.4723; 0.3265 0.9976 0.9726; 0.5048 0.2479 0.9849; 0.3352 0.9995 0.4692; 0.3382 0.1673 0.7264; 0.5070 0.4112 0.7260; 0.3369 0.6694 0.2188; 0.3370 0.4949 0.4723; 0.3321 0.6698 0.7231; 0.6686 0.0052 0.9697; 0.8321 0.3991 0.2238; 0.8311 0.7660 0.9709; 0.6590 0.6738 0.2180", "Ti": "0.1631 0.2410 0.4733; 0.1603 0.4101 0.7193; 0.8375 0.4091 0.7129; 0.6675 0.6717 0.7186", "Ca": "0.9959 0.6699 0.2212; 0.6606 0.9987 0.4714; 0.6717 0.4989 0.9785; 0.8357 0.7551 0.4701", "N": "0.9988 0.0056 0.2317; 0.1638 0.2298 0.2418; 0.9995 0.1669 0.4911; 0.1552 0.4022 0.4893; 0.0047 0.0078 0.7375; 0.1538 0.2483 0.7296; 0.0031 0.1691 0.9790; 0.1762 0.4045 0.9754; 0.0029 0.4839 0.2375; 0.1786 0.7710 0.2331; 0.0147 0.6440 0.5074; 0.1554 0.9327 0.4810; 0.0004 0.4905 0.7313; 0.1591 0.7657 0.7295; 0.9978 0.6660 0.9599; 0.1515 0.9288 0.9907; 0.3369 0.0059 0.2297; 0.4966 0.2483 0.2353; 0.3380 0.1814 0.4840; 0.5095 0.4105 0.4875; 0.3293 0.9943 0.7330; 0.5150 0.2424 0.7369; 0.3202 0.1727 0.9852; 0.4815 0.4154 0.9853; 0.3405 0.4913 0.2352; 0.4968 0.7655 0.2355; 0.3406 0.6663 0.4842; 0.4842 0.8976 0.4970; 0.3204 0.4903 0.7323; 0.5070 0.7544 0.7360; 0.3400 0.6584 0.9759; 0.4949 0.9064 0.9760; 0.6606 0.0035 0.2191; 0.8407 0.2291 0.2455; 0.6666 0.1877 0.4769; 0.8390 0.4098 0.4883; 0.6629 0.0059 0.7341; 0.8341 0.2406 0.7244; 0.6833 0.1758 0.9953; 0.8486 0.3932 0.9793; 0.6579 0.4894 0.2472; 0.8153 0.7754 0.2142; 0.6442 0.6542 0.4931; 0.8542 0.9345 0.4946; 0.6865 0.5003 0.7217; 0.8269 0.7565 0.7295; 0.6565 0.6815 0.9742; 0.8465 0.9366 0.9742"}}, "notes_on_the_results": {"doubts": ["In LDA, the reversed state of the route by the layered hexagonal structure flattened into the non-polar layered structure. It ended with a mean buckling of 0.07 Å the reversed way, 17 columns flat, and its atoms 0.14 Å rms sideways from their sites.", "In LDA no saddle was found near the free path's top, so it has no value there."]}, "run_times": ["one route's r²SCAN+rVV10 relaxations and elastic bands in our DFT code, with starts and steps from PET-MAD (96 atoms): 998 s on 8 vCPUs (AMD EPYC 9755).", "a search for paths with PET-MAD, and its r²SCAN+rVV10 saddles in our DFT code, 2 runs (96 atoms): 2,487 to 7,209 s each on 16 vCPUs (AMD EPYC 9755).", "r²SCAN+rVV10 single points in our DFT code, with a search for lower electronic states and Bader charges (96 atoms): 989 s on 8 vCPUs (AMD EPYC 9755).", "the phases, bands and saddle relaxed again in r²SCAN, in our DFT code, with steps from PET-MAD (96 atoms): 874 s on 8 vCPUs (AMD EPYC 9755).", "r²SCAN single points in our DFT code, with a search for lower electronic states (96 atoms): 617 s on 8 vCPUs (AMD EPYC 9755).", "the phases, bands and saddle relaxed again in PBEsol, in our DFT code, with steps from PET-MAD (96 atoms): 520 s on 8 vCPUs (AMD EPYC 9755).", "PBEsol single points in our DFT code, with a search for lower electronic states (96 atoms): 204 s on 8 vCPUs (AMD EPYC 9755).", "the phases, bands and saddle relaxed again in LDA, in our DFT code, with steps from PET-MAD (96 atoms): 400 s on 8 vCPUs (AMD EPYC 9755).", "LDA single points in our DFT code, with a search for lower electronic states (96 atoms): 353 s on 8 vCPUs (AMD EPYC 9755).", "HSE06 single points in our DFT code, with a search for lower electronic states (96 atoms): 112 s on one H100.", "r²SCAN+rVV10 single points in our DFT code, with a search for lower electronic states and Berry phases (96 atoms): 729 s on 8 vCPUs (AMD EPYC 9755).", "r²SCAN single points in our DFT code, with a search for lower electronic states and Berry phases (96 atoms): 631 s on 8 vCPUs (AMD EPYC 9755).", "PBEsol single points in our DFT code, with a search for lower electronic states and Berry phases (96 atoms): 182 s on 8 vCPUs (AMD EPYC 9755)."]}